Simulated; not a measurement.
{"material": "amorphous Sr₀.₇Ti₀.₃O₁.₃ on 3C-SiC", "family": "amorphous insulators on silicon, germanium and other cubic channels", "design": {"channel": "3C-SiC", "host": "Sr", "guest": "Ti", "share": 0.3, "nitrogen": 0}, "what": "one periodic stack of amorphous Sr₀.₇Ti₀.₃O₁.₃ and 3C-SiC(001), with two interfaces", "formula": "Sr25Ti11C60O67Si70", "method": "A stack is periodic, with two abrupt interfaces on 3C-SiC(001), and has no native oxide, interlayer, hydrogen or fixed charge. Both of the channel's faces end in Si. The insulator has just enough extra anions to take the electrons of the faces' cut bonds. The insulator was melted and quenched between the faces by the learned potential PET-MAD, with every mass set to 25 u, under restraints that keep the channel whole, its back bonds free of anions, the anions apart and the film unpolarised. Then r²SCAN relaxed it for up to about eight steps at one k-point, with the channel's inner planes held, and lined up the two sides by the potentials at their atoms. The insulator's edges are medians over 6 cells of the glass alone, which PET-MAD quenched and r²SCAN relaxed. They are from PBE0 with 1/ε∞ of exact exchange, in one snapshot of PET-MAD's zero-point and 300 K vibrations. The channel's edges are HSE06's at r²SCAN's lattice, with the valence edge raised as spin–orbit coupling raises r²SCAN's. The code is our DFT code, but for the channel's lattice and spin–orbit shift and the glass's ε∞, which are VASP's.", "check_against_measurements": {"summary": "This method failed its check, against internal photoemission from one group on 12 channels and photoemission from seven groups on silicon. Between channels, a change in the insulator's conduction edge over the channel's valence edge was 0.68 eV off (root mean square), where 0.5 was allowed and predicting no change gives 0.70. A change of insulator was 0.69 eV off for electrons, against 0.64, and 0.87 for holes, against 0.92. Without silica, both were about twice as far off as predicting no change. Against internal photoemission, the conduction edges of insulators other than silica lay 0.5 eV too low on silicon, on average, and 0.5 eV too high on germanium. Barriers for holes were 0.7 eV too high on average, and Al₂O₃'s and HfO₂'s on silicon 0.9 to 2.3 eV too high. Nine of the alloy channels weren't compared, SiGe among them. The channel's gap, which the barrier for electrons subtracts, is unchecked, as are the density, the permittivity and the bonds.", "properties": {}}, "caveats": ["The potential feels no long-range field, and it sets where the ions near the interface end up, and so the interface's dipole. Melting eight pairs again in r²SCAN moved their mean barriers by up to 0.7 eV, and the standard errors leave that out.", "A stack has a gap if r²SCAN gives it over 0.3 eV at its one k-point. The others are averaged in, and the mean is unsound if they are the majority.", "By our own rule, a cell is partly crystallised if its cations' strongest Bragg peak is over half a perfect crystal's. Glassy ones have 0.15 to 0.4 of it, and some lie between.", "The hybrid's gaps of these glasses can miss those of real films by about 2 eV either way. Silica's is 9.9 eV against a measured 8.9 (Afanas'ev and Stesmans, 2000)."], "this_stack": {"electron_barrier_ev": 2.076, "hole_barrier_ev": 1.158, "r2scan_gap_at_one_k_point_ev": 2.17}, "mean_of_all_stacks": {"electron_barrier_ev": 2.856, "hole_barrier_ev": 0.379, "percent_with_a_gap": 100.0}, "partly_crystallised": false, "strongest_bragg_peak_of_the_cations": 0.275, "mean_atom_of_the_channel_faces": {"bonds_to_insulator_anions": 2.05, "bonds_to_insulator_cations": 0.0, "bonds_along_the_face": 0.0, "share_with_under_four_bonds": 0.0}, "largest_force_left_ev_angstrom": 0.246, "quench_ps": 14.7, "structure_from_learned_potential": {"lattice_angstrom": [[8.708, 4.354, 0.0], [-4.354, 8.708, 0.0], [0.0, 0.0, 32.675]], "sites_fractional": [["Si", 0.9989, 0.9985, 0.4113], ["Si", 0.3082, 0.1034, 0.3956], ["Si", 0.2203, 0.4003, 0.3985], ["Si", 0.4948, 0.5007, 0.3928], ["Si", 0.4101, 0.8057, 0.3939], ["Si", 0.6884, 0.8997, 0.3941], ["Si", 0.5871, 0.196, 0.3956], ["Si", 0.8643, 0.3096, 0.408], ["Si", 0.7698, 0.6042, 0.4025], ["Si", 0.128, 0.6956, 0.4039], ["C", 0.2552, 0.2529, 0.3646], ["C", 0.3538, 0.9529, 0.3635], ["C", 0.45, 0.6525, 0.3626], ["C", 0.5461, 0.3487, 0.3637], ["C", 0.6425, 0.0506, 0.3634], ["C", 0.7436, 0.7474, 0.3654], ["C", 0.8421, 0.4563, 0.3702], ["C", 0.9482, 0.1563, 0.3745], ["C", 0.0495, 0.8465, 0.373], ["C", 0.1541, 0.5483, 0.3674], ["Si", 0.0958, 0.2017, 0.3356], ["Si", 0.1961, 0.8997, 0.3343], ["Si", 0.2978, 0.6001, 0.3315], ["Si", 0.399, 0.2998, 0.3306], ["Si", 0.499, 0.0005, 0.3303], ["Si", 0.6003, 0.6997, 0.3307], ["Si", 0.7007, 0.401, 0.3327], ["Si", 0.8027, 0.1019, 0.3349], ["Si", 0.902, 0.7985, 0.3352], ["Si", 0.9977, 0.5005, 0.3351], ["C", 0.15, 0.05, 0.2998], ["C", 0.45, 0.15, 0.2998], ["C", 0.35, 0.45, 0.2998], ["C", 0.65, 0.55, 0.2998], ["C", 0.55, 0.85, 0.2998], ["C", 0.85, 0.95, 0.2998], ["C", 0.75, 0.25, 0.2998], ["C", 0.05, 0.35, 0.2998], ["C", 0.95, 0.65, 0.2998], ["C", 0.25, 0.75, 0.2998], ["Si", 0.0, 0.0, 0.2665], ["Si", 0.3, 0.1, 0.2665], ["Si", 0.2, 0.4, 0.2665], ["Si", 0.5, 0.5, 0.2665], ["Si", 0.4, 0.8, 0.2665], ["Si", 0.7, 0.9, 0.2665], ["Si", 0.6, 0.2, 0.2665], ["Si", 0.9, 0.3, 0.2665], ["Si", 0.8, 0.6, 0.2665], ["Si", 0.1, 0.7, 0.2665], ["C", 0.25, 0.25, 0.2332], ["C", 0.35, 0.95, 0.2332], ["C", 0.45, 0.65, 0.2332], ["C", 0.55, 0.35, 0.2332], ["C", 0.65, 0.05, 0.2332], ["C", 0.75, 0.75, 0.2332], ["C", 0.85, 0.45, 0.2332], ["C", 0.95, 0.15, 0.2332], ["C", 0.05, 0.85, 0.2332], ["C", 0.15, 0.55, 0.2332], ["Si", 0.1, 0.2, 0.1999], ["Si", 0.2, 0.9, 0.1999], ["Si", 0.3, 0.6, 0.1999], ["Si", 0.4, 0.3, 0.1999], ["Si", 0.5, 1.0, 0.1999], ["Si", 0.6, 0.7, 0.1999], ["Si", 0.7, 0.4, 0.1999], ["Si", 0.8, 0.1, 0.1999], ["Si", 0.9, 0.8, 0.1999], ["Si", 1.0, 0.5, 0.1999], ["C", 0.15, 0.05, 0.1666], ["C", 0.45, 0.15, 0.1666], ["C", 0.35, 0.45, 0.1666], ["C", 0.65, 0.55, 0.1666], ["C", 0.55, 0.85, 0.1666], ["C", 0.85, 0.95, 0.1666], ["C", 0.75, 0.25, 0.1666], ["C", 0.05, 0.35, 0.1666], ["C", 0.95, 0.65, 0.1666], ["C", 0.25, 0.75, 0.1666], ["Si", 0.0, 0.0, 0.1333], ["Si", 0.3, 0.1, 0.1333], ["Si", 0.2, 0.4, 0.1333], ["Si", 0.5, 0.5, 0.1333], ["Si", 0.4, 0.8, 0.1333], ["Si", 0.7, 0.9, 0.1333], ["Si", 0.6, 0.2, 0.1333], ["Si", 0.9, 0.3, 0.1333], ["Si", 0.8, 0.6, 0.1333], ["Si", 0.1, 0.7, 0.1333], ["C", 0.25, 0.25, 0.0999], ["C", 0.35, 0.95, 0.0999], ["C", 0.45, 0.65, 0.0999], ["C", 0.55, 0.35, 0.0999], ["C", 0.65, 0.05, 0.0999], ["C", 0.75, 0.75, 0.0999], ["C", 0.85, 0.45, 0.0999], ["C", 0.95, 0.15, 0.0999], ["C", 0.05, 0.85, 0.0999], ["C", 0.15, 0.55, 0.0999], ["Si", 0.0985, 0.2022, 0.0679], ["Si", 0.2003, 0.9001, 0.0677], ["Si", 0.3037, 0.6034, 0.065], ["Si", 0.4006, 0.3059, 0.0675], ["Si", 0.4964, 0.0005, 0.0678], ["Si", 0.5964, 0.6982, 0.0634], ["Si", 0.7039, 0.4026, 0.0645], ["Si", 0.8016, 0.0984, 0.0687], ["Si", 0.8995, 0.7962, 0.0671], ["Si", 0.9962, 0.5006, 0.0652], ["C", 0.1493, 0.0524, 0.0357], ["C", 0.4489, 0.154, 0.0361], ["C", 0.357, 0.4526, 0.0308], ["C", 0.6556, 0.5494, 0.026], ["C", 0.5366, 0.8556, 0.0313], ["C", 0.8483, 0.9482, 0.0357], ["C", 0.7563, 0.2433, 0.0346], ["C", 0.0488, 0.3478, 0.0324], ["C", 0.9469, 0.6516, 0.0303], ["C", 0.2487, 0.7561, 0.0321], ["Si", 0.0031, 0.9871, 0.0048], ["Si", 0.294, 0.1226, 0.0048], ["Si", 0.2007, 0.4059, 0.002], ["Si", 0.5136, 0.4735, 0.9915], ["Si", 0.3761, 0.8355, 0.9942], ["Si", 0.6917, 0.9133, 0.0046], ["Si", 0.6038, 0.1898, 0.0054], ["Si", 0.9073, 0.2709, 0.999], ["Si", 0.8004, 0.6312, 0.99], ["Si", 0.1014, 0.7001, 1.0], ["O", 0.5466, 0.9375, 0.7877], ["O", 0.3532, 0.7652, 0.9518], ["Sr", 0.7362, 0.2233, 0.9084], ["O", 0.341, 0.6938, 0.7398], ["Sr", 0.1625, 0.0323, 0.9019], ["O", 0.149, 0.5485, 0.9751], ["O", 0.429, 0.9441, 0.6541], ["O", 0.2491, 0.0298, 0.5393], ["O", 0.6213, 0.5445, 0.4221], ["O", 0.5617, 0.3138, 0.9755], ["O", 0.6991, 0.3554, 0.8502], ["O", 0.3066, 0.6366, 0.5046], ["O", 0.0208, 0.6829, 0.6781], ["O", 0.4827, 0.2968, 0.59], ["O", 0.0765, 0.1324, 0.7721], ["Sr", 0.1767, 0.8425, 0.4924], ["Sr", 0.4426, 0.1628, 0.528], ["O", 0.9599, 0.1194, 0.9768], ["O", 0.5975, 0.2692, 0.6981], ["Ti", 0.0846, 0.6057, 0.5648], ["O", 0.9478, 0.538, 0.5953], ["Ti", 0.1916, 0.2468, 0.7462], ["Sr", 0.4074, 0.8445, 0.5809], ["O", 0.3545, 0.1698, 0.754], ["O", 0.9811, 0.5344, 0.8363], ["Ti", 0.0251, 0.7183, 0.8309], ["O", 0.2786, 0.7631, 0.4218], ["O", 0.3624, 0.4669, 0.4217], ["O", 0.1749, 0.2286, 0.6896], ["Sr", 0.2474, 0.7947, 0.6763], ["Ti", 0.9124, 0.8384, 0.6745], ["Ti", 0.4032, 0.4659, 0.5994], ["Sr", 0.0974, 0.4492, 0.6519], ["Sr", 0.0077, 0.4542, 0.9097], ["Sr", 0.6794, 0.573, 0.8206], ["O", 0.5707, 0.752, 0.864], ["O", 0.17, 0.4371, 0.7606], ["O", 0.7917, 0.8055, 0.7168], ["O", 0.0517, 0.8503, 0.9766], ["O", 0.0525, 0.8236, 0.8766], ["O", 0.3366, 0.9967, 0.9755], ["O", 0.8256, 0.0862, 0.6972], ["Ti", 0.7583, 0.2824, 0.7262], ["O", 0.0635, 0.7871, 0.7783], ["O", 0.8586, 0.6073, 0.9446], ["Sr", 0.927, 0.2944, 0.8191], ["O", 0.0657, 0.4653, 0.5152], ["O", 0.0037, 0.9844, 0.4619], ["O", 0.1489, 0.3551, 0.4397], ["Sr", 0.4023, 0.1929, 0.6578], ["O", 0.1789, 0.0578, 0.422], ["Sr", 0.5174, 0.5094, 0.7152], ["Sr", 0.5372, 0.2321, 0.8087], ["O", 0.4909, 0.5373, 0.9483], ["O", 0.1622, 0.7602, 0.5862], ["O", 0.512, 0.6057, 0.5831], ["Ti", 0.9092, 0.5524, 0.4871], ["O", 0.2481, 0.6653, 0.8279], ["Ti", 0.2926, 0.576, 0.7817], ["O", 0.3675, 0.9994, 0.8533], ["O", 0.7162, 0.2383, 0.4239], ["O", 0.449, 0.4815, 0.7895], ["Sr", 0.3796, 0.6444, 0.8943], ["O", 0.675, 0.0272, 0.8654], ["O", 0.0605, 0.9694, 0.671], ["O", 0.7332, 0.4576, 0.7496], ["O", 0.7475, 0.1796, 0.7719], ["O", 0.8619, 0.354, 0.9604], ["O", 0.9753, 0.2148, 0.6262], ["Sr", 0.7512, 0.6938, 0.5782], ["O", 0.8906, 0.1206, 0.5391], ["O", 0.4487, 0.1501, 0.4222], ["O", 0.8998, 0.3848, 0.4512], ["Sr", 0.7998, 0.8155, 0.8988], ["O", 0.9337, 0.3337, 0.7043], ["Ti", 0.5397, 0.9247, 0.8437], ["Sr", 0.5975, 0.9767, 0.713], ["O", 0.8225, 0.6651, 0.446], ["O", 0.8404, 0.7668, 0.8249], ["Sr", 0.8647, 0.9547, 0.7773], ["Sr", 0.7966, 0.9381, 0.4966], ["Ti", 0.9862, 0.1574, 0.6777], ["O", 0.9616, 0.7109, 0.5243], ["O", 0.244, 0.2599, 0.9767], ["Sr", 0.5519, 0.6302, 0.4968], ["O", 0.7665, 0.5087, 0.5192], ["O", 0.9994, 0.2158, 0.8834], ["O", 0.6527, 0.0539, 0.9774], ["O", 0.33, 0.3515, 0.503], ["Sr", 0.2721, 0.933, 0.7862], ["Sr", 0.0346, 0.9933, 0.5885], ["Sr", 0.8202, 0.3169, 0.574], ["O", 0.0829, 0.6323, 0.4477], ["Sr", 0.9439, 0.5882, 0.7427], ["O", 0.7339, 0.7874, 0.9754], ["Sr", 0.082, 0.1961, 0.4951], ["Ti", 0.2286, 0.4844, 0.4837], ["O", 0.3696, 0.4715, 0.6545], ["O", 0.84, 0.8555, 0.6251], ["O", 0.8165, 0.9505, 0.4202], ["O", 0.5488, 0.8483, 0.4212], ["O", 0.2208, 0.4801, 0.5843], ["O", 0.5978, 0.8459, 0.532]]}, "structure_after_r2scan": {"lattice_angstrom": [[8.708, 4.354, 0.0], [-4.354, 8.708, 0.0], [0.0, 0.0, 32.675]], "sites_fractional": [["Si", 0.0056, 0.9852, 0.4107], ["Si", 0.3079, 0.1036, 0.3953], ["Si", 0.2251, 0.3965, 0.3991], ["Si", 0.4993, 0.5026, 0.3924], ["Si", 0.4124, 0.8059, 0.3945], ["Si", 0.6915, 0.9011, 0.3956], ["Si", 0.5881, 0.1966, 0.3956], ["Si", 0.8699, 0.2985, 0.4063], ["Si", 0.7767, 0.599, 0.4044], ["Si", 0.131, 0.6909, 0.404], ["C", 0.2566, 0.2522, 0.3641], ["C", 0.3543, 0.9523, 0.3638], ["C", 0.452, 0.6534, 0.3627], ["C", 0.547, 0.349, 0.3635], ["C", 0.6445, 0.0502, 0.3638], ["C", 0.7476, 0.7462, 0.3672], ["C", 0.8455, 0.4527, 0.3707], ["C", 0.9491, 0.1499, 0.3737], ["C", 0.0522, 0.8411, 0.3722], ["C", 0.1563, 0.5442, 0.3678], ["Si", 0.0964, 0.2003, 0.3355], ["Si", 0.1974, 0.8987, 0.3343], ["Si", 0.2993, 0.5996, 0.3318], ["Si", 0.4, 0.3002, 0.3305], ["Si", 0.4999, 0.0006, 0.3307], ["Si", 0.6031, 0.7002, 0.3314], ["Si", 0.7021, 0.4008, 0.333], ["Si", 0.8034, 0.1006, 0.3348], ["Si", 0.9029, 0.7975, 0.3355], ["Si", 0.9992, 0.4992, 0.3354], ["C", 0.15, 0.05, 0.2998], ["C", 0.45, 0.15, 0.2998], ["C", 0.35, 0.45, 0.2998], ["C", 0.65, 0.55, 0.2998], ["C", 0.55, 0.85, 0.2998], ["C", 0.85, 0.95, 0.2998], ["C", 0.75, 0.25, 0.2998], ["C", 0.05, 0.35, 0.2998], ["C", 0.95, 0.65, 0.2998], ["C", 0.25, 0.75, 0.2998], ["Si", 0.0, 0.0, 0.2665], ["Si", 0.3, 0.1, 0.2665], ["Si", 0.2, 0.4, 0.2665], ["Si", 0.5, 0.5, 0.2665], ["Si", 0.4, 0.8, 0.2665], ["Si", 0.7, 0.9, 0.2665], ["Si", 0.6, 0.2, 0.2665], ["Si", 0.9, 0.3, 0.2665], ["Si", 0.8, 0.6, 0.2665], ["Si", 0.1, 0.7, 0.2665], ["C", 0.25, 0.25, 0.2332], ["C", 0.35, 0.95, 0.2332], ["C", 0.45, 0.65, 0.2332], ["C", 0.55, 0.35, 0.2332], ["C", 0.65, 0.05, 0.2332], ["C", 0.75, 0.75, 0.2332], ["C", 0.85, 0.45, 0.2332], ["C", 0.95, 0.15, 0.2332], ["C", 0.05, 0.85, 0.2332], ["C", 0.15, 0.55, 0.2332], ["Si", 0.1, 0.2, 0.1999], ["Si", 0.2, 0.9, 0.1999], ["Si", 0.3, 0.6, 0.1999], ["Si", 0.4, 0.3, 0.1999], ["Si", 0.5, 1.0, 0.1999], ["Si", 0.6, 0.7, 0.1999], ["Si", 0.7, 0.4, 0.1999], ["Si", 0.8, 0.1, 0.1999], ["Si", 0.9, 0.8, 0.1999], ["Si", 1.0, 0.5, 0.1999], ["C", 0.15, 0.05, 0.1666], ["C", 0.45, 0.15, 0.1666], ["C", 0.35, 0.45, 0.1666], ["C", 0.65, 0.55, 0.1666], ["C", 0.55, 0.85, 0.1666], ["C", 0.85, 0.95, 0.1666], ["C", 0.75, 0.25, 0.1666], ["C", 0.05, 0.35, 0.1666], ["C", 0.95, 0.65, 0.1666], ["C", 0.25, 0.75, 0.1666], ["Si", 0.0, 0.0, 0.1333], ["Si", 0.3, 0.1, 0.1333], ["Si", 0.2, 0.4, 0.1333], ["Si", 0.5, 0.5, 0.1333], ["Si", 0.4, 0.8, 0.1333], ["Si", 0.7, 0.9, 0.1333], ["Si", 0.6, 0.2, 0.1333], ["Si", 0.9, 0.3, 0.1333], ["Si", 0.8, 0.6, 0.1333], ["Si", 0.1, 0.7, 0.1333], ["C", 0.25, 0.25, 0.0999], ["C", 0.35, 0.95, 0.0999], ["C", 0.45, 0.65, 0.0999], ["C", 0.55, 0.35, 0.0999], ["C", 0.65, 0.05, 0.0999], ["C", 0.75, 0.75, 0.0999], ["C", 0.85, 0.45, 0.0999], ["C", 0.95, 0.15, 0.0999], ["C", 0.05, 0.85, 0.0999], ["C", 0.15, 0.55, 0.0999], ["Si", 0.0981, 0.2013, 0.0675], ["Si", 0.2011, 0.8996, 0.0673], ["Si", 0.3034, 0.603, 0.0653], ["Si", 0.4011, 0.3047, 0.0675], ["Si", 0.4963, 0.9997, 0.067], ["Si", 0.5976, 0.6985, 0.0635], ["Si", 0.7043, 0.4019, 0.0649], ["Si", 0.8014, 0.0989, 0.0681], ["Si", 0.8994, 0.7967, 0.0672], ["Si", 0.9963, 0.5004, 0.0654], ["C", 0.15, 0.0511, 0.0355], ["C", 0.4492, 0.1536, 0.0359], ["C", 0.3566, 0.4524, 0.0323], ["C", 0.6582, 0.5497, 0.028], ["C", 0.5377, 0.8536, 0.0305], ["C", 0.8482, 0.9474, 0.0357], ["C", 0.7552, 0.2445, 0.0342], ["C", 0.047, 0.3476, 0.0325], ["C", 0.948, 0.6524, 0.0315], ["C", 0.2494, 0.7548, 0.0319], ["Si", 0.0034, 0.986, 0.0048], ["Si", 0.2948, 0.1215, 0.0044], ["Si", 0.2015, 0.4044, 0.0033], ["Si", 0.5142, 0.4787, 0.9947], ["Si", 0.3753, 0.8305, 0.993], ["Si", 0.693, 0.9121, 0.0037], ["Si", 0.6025, 0.1933, 0.0043], ["Si", 0.9054, 0.2711, 0.9985], ["Si", 0.8018, 0.63, 0.9921], ["Si", 0.1013, 0.698, 0.0001], ["O", 0.594, 0.8597, 0.7865], ["O", 0.3349, 0.7698, 0.9497], ["Sr", 0.7975, 0.1546, 0.9085], ["O", 0.3918, 0.6123, 0.7377], ["Sr", 0.2072, 0.9406, 0.9044], ["O", 0.1497, 0.5456, 0.977], ["O", 0.4853, 0.8685, 0.6539], ["O", 0.2936, 0.9711, 0.5422], ["O", 0.6248, 0.5438, 0.4222], ["O", 0.5571, 0.3223, 0.9769], ["O", 0.7648, 0.2916, 0.8508], ["O", 0.3438, 0.6099, 0.5029], ["O", 0.0764, 0.5996, 0.678], ["O", 0.5376, 0.2298, 0.5887], ["O", 0.137, 0.051, 0.7705], ["Sr", 0.1981, 0.8048, 0.4935], ["Sr", 0.4699, 0.12, 0.5244], ["O", 0.9579, 0.1182, 0.9781], ["O", 0.6591, 0.1992, 0.6966], ["Ti", 0.1273, 0.5421, 0.5661], ["O", 0.9931, 0.4648, 0.5955], ["Ti", 0.2524, 0.1662, 0.745], ["Sr", 0.4489, 0.7826, 0.5777], ["O", 0.416, 0.0914, 0.7525], ["O", 0.0156, 0.4665, 0.8314], ["Ti", 0.0738, 0.6444, 0.8313], ["O", 0.2796, 0.7623, 0.4216], ["O", 0.3679, 0.4682, 0.4214], ["O", 0.2325, 0.1485, 0.6884], ["Sr", 0.304, 0.7077, 0.6709], ["Ti", 0.9699, 0.7559, 0.6747], ["Ti", 0.4497, 0.396, 0.5992], ["Sr", 0.1458, 0.3673, 0.6502], ["Sr", 0.0171, 0.4499, 0.9108], ["Sr", 0.7367, 0.5092, 0.8214], ["O", 0.6237, 0.6856, 0.865], ["O", 0.2293, 0.3527, 0.7617], ["O", 0.847, 0.7242, 0.7165], ["O", 0.0506, 0.8482, 0.9764], ["O", 0.1111, 0.7011, 0.8843], ["O", 0.3402, 0.9951, 0.9756], ["O", 0.8821, 0.0092, 0.6998], ["Ti", 0.8178, 0.2079, 0.7264], ["O", 0.1131, 0.7152, 0.7791], ["O", 0.8704, 0.5967, 0.9488], ["Sr", 0.9884, 0.2184, 0.8206], ["O", 0.1133, 0.4284, 0.5136], ["O", 0.0244, 0.9428, 0.4598], ["O", 0.1802, 0.337, 0.4425], ["Sr", 0.4614, 0.1186, 0.6576], ["O", 0.1747, 0.0633, 0.4209], ["Sr", 0.5821, 0.4402, 0.7137], ["Sr", 0.6039, 0.165, 0.809], ["O", 0.4939, 0.5631, 0.955], ["O", 0.2078, 0.6902, 0.5905], ["O", 0.5555, 0.5384, 0.5848], ["Ti", 0.9481, 0.5195, 0.4874], ["O", 0.2965, 0.5775, 0.8253], ["Ti", 0.353, 0.4924, 0.78], ["O", 0.3963, 0.8808, 0.8527], ["O", 0.7173, 0.2413, 0.4237], ["O", 0.5148, 0.4068, 0.7872], ["Sr", 0.3948, 0.6328, 0.8936], ["O", 0.6905, 0.9751, 0.8661], ["O", 0.1153, 0.8888, 0.6725], ["O", 0.793, 0.383, 0.7491], ["O", 0.8093, 0.1084, 0.7731], ["O", 0.8647, 0.3398, 0.9567], ["O", 0.0201, 0.1371, 0.6276], ["Sr", 0.7945, 0.6291, 0.5797], ["O", 0.9205, 0.063, 0.5401], ["O", 0.4491, 0.1489, 0.4219], ["O", 0.9296, 0.3527, 0.4495], ["Sr", 0.8408, 0.7819, 0.8989], ["O", 0.9939, 0.2556, 0.7052], ["Ti", 0.5797, 0.8495, 0.8422], ["Sr", 0.6525, 0.8953, 0.7119], ["O", 0.8329, 0.6351, 0.4503], ["O", 0.8974, 0.7173, 0.8293], ["Sr", 0.9264, 0.8832, 0.7742], ["Sr", 0.825, 0.874, 0.4965], ["Ti", 0.0419, 0.0768, 0.6788], ["O", 0.9997, 0.6643, 0.5281], ["O", 0.2454, 0.2609, 0.9779], ["Sr", 0.5907, 0.5538, 0.5007], ["O", 0.8171, 0.4541, 0.5204], ["O", 0.0309, 0.1107, 0.8838], ["O", 0.6528, 0.0547, 0.9775], ["O", 0.412, 0.3409, 0.502], ["Sr", 0.3263, 0.8497, 0.7804], ["Sr", 0.0742, 0.9263, 0.5877], ["Sr", 0.8445, 0.2446, 0.5802], ["O", 0.0898, 0.6214, 0.4471], ["Sr", 0.0082, 0.5055, 0.7434], ["O", 0.7389, 0.7848, 0.9751], ["Sr", 0.0719, 0.1708, 0.4901], ["Ti", 0.2818, 0.449, 0.4838], ["O", 0.4193, 0.3964, 0.6542], ["O", 0.8942, 0.7819, 0.6262], ["O", 0.8192, 0.9497, 0.4228], ["O", 0.5501, 0.8515, 0.4215], ["O", 0.2679, 0.4115, 0.5828], ["O", 0.6453, 0.7701, 0.5344]]}, "definitions": "The barrier for holes is the channel's valence edge less the insulator's, and that for electrons is the insulator's conduction edge less the channel's. By our own rule, the glass's valence edge passes over one filled level for every 20 anions, which in oxides usually puts it 0.2 to 0.7 eV under the highest, and with nitrogen can put it further. Its conduction edge passes over up to as many empty levels that are spread over fewer than ten atoms.", "run_times": ["r²SCAN and HSE06 on the channel's crystal in our DFT code (8 atoms): 9 s on 16 vCPUs (AMD EPYC).", "melt, quench and vibrations of the glass with PET-MAD, 6 runs (101 atoms): 1,499 to 1,997 s each on 4 vCPUs (AMD EPYC).", "r²SCAN relaxation of the glass in our DFT code, 6 runs (101 atoms): 167 to 757 s each on 16 vCPUs (AMD EPYC, Intel Xeon).", "levels of the glass in our DFT code, once with HSE06 and twice with dielectric-dependent PBE0, 6 runs (101 atoms): 287 to 1,269 s each on 16 vCPUs (AMD EPYC, Intel Xeon).", "melt and quench of the insulator on the channel with PET-MAD, 10 runs (233 atoms): 551 to 1,121 s each on 16 vCPUs (AMD EPYC, Intel Xeon).", "r²SCAN relaxation of the stack in our DFT code, 10 runs (233 atoms): 143 to 611 s each on 16 vCPUs (AMD EPYC, Intel Xeon)."]}